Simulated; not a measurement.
{"formula": "Cu2ZnSn0.75Ge0.25S4", "space_group": "I-4", "property": "random alloy", "of": {"alloy": "Cu2ZnSn1-xGexS4", "x": 0.25}, "method": {"name": "r²SCAN on a special quasirandom cell of 128 atoms, at 0 K and without the entropy of mixing; the gap is HSE06's without spin–orbit coupling, self-consistent on one k-point, plus what a dense mesh adds in the end members, and with degenerate band edges averaged", "program": "The DFT code, and icet 4.0 for the arrangement", "known_error": "In our tests on 80 compounds of Cu or Ag, HSE06 missed the measured gap by 0.35 eV on average, and was usually too narrow."}, "notes": ["In our tests two codes' mixing energies differed by up to 1.3 meV per atom, which here would be 0.06 eV in the interaction parameter.", "The cell holds only 4 Ge atoms, so it is a rough stand-in for a random alloy, above all for the bowing.", "The distances are means over each shared site's 4 nearest atoms.", "Coordinates of k are in the reciprocal axes of the conventional cell."], "structure": {"cell": {"a": 5.386, "c": 10.754}, "sites": [["Cu", "2a", 0, 0, 0], ["Cu", "2c", 0, 0.5, 0.25], ["Zn", "2b", 0, 0, 0.5], [{"Sn": 0.75, "Ge": 0.25}, "2d", 0, 0.5, 0.75], ["S", "8g", 0.246, 0.2608, 0.3776]], "relaxed_in": "r²SCAN", "starting_structure": "one between the relaxed Cu2ZnSnS4 and Cu2ZnGeS4, both begun in the structure of Cu2ZnSnS4, which is a measured one from the Crystallography Open Database"}, "values": {"band_gap_eV": 1.43, "band_gap_with_spin_orbit_eV": 1.42, "gap_type": "direct", "valence_top_at": "Γ", "conduction_bottom_at": "Γ", "gaps_to_the_conduction_edge_at_other_points_eV": {"zone-boundary point k = (0.5, 0.5, 0)": 1.79}, "bowing_at_this_x_eV": 0.18, "end_members_gaps_in_this_structure_eV": {"Cu2ZnSnS4": 1.31, "Cu2ZnGeS4": 1.91}, "mixing_energy_meV_per_atom": 2.1, "interaction_parameter_eV_per_shared_site": 0.091, "formation_energy_eV_per_atom": -0.57, "density_g_per_cm3": 4.56, "volume_Å3_per_atom": 19.5, "volume_above_vegards_law_percent": 0.0, "mean_nearest_neighbour_distances_Å": {"Sn–S": 2.43, "Ge–S": 2.27}}, "ground_state": {"method": "r²SCAN", "program": "dft", "energy_above_hull_meV_per_atom": 5}, "notes_on_the_results": {"notes": ["The structure is the supercell's average, in Cu2ZnSnS4's symmetry, and the atoms lie up to 0.14 Å from its sites. A learned potential took the relaxation's first steps, and DFT finished it.", "The formation energy is relative to fcc Cu, hcp Zn, grey Sn, diamond Ge and orthorhombic S₈."]}, "run_times": {"this_property": ["r²SCAN single point, 4 runs (8 atoms): from 7 s (75 k-points, spin-polarised) to 12 s (245 k-points) on 4 vCPUs, summing to 35 s.", "r²SCAN relaxation (8 atoms, 128 k-points, 4 steps): 16 s on 4 vCPUs (Intel Xeon Platinum 8488C).", "r²SCAN single point with band energies, 2 runs (8 atoms, 128 k-points): 10 s (bands at 3 k-points) and 25 s (bands at 126 k-points) on 4 vCPUs (AMD EPYC).", "r²SCAN+SOC single point with band energies (8 atoms, 75 k-points, bands at 8 k-points): 20 s on 4 vCPUs (AMD EPYC).", "The learned potential PET-MAD, first guess at the structure, which DFT may not use (8 atoms): 12 s on 4 vCPUs (AMD EPYC).", "r²SCAN single point, 4 runs (8 atoms): from 11 s (75 k-points, spin-polarised) to 17 s (128 k-points) on 4 vCPUs (AMD EPYC), summing to 54 s.", "r²SCAN relaxation (8 atoms, 75 k-points, 5 steps): 10 s on 4 vCPUs (AMD EPYC).", "r²SCAN relaxation (128 atoms, 2×2×2 k-mesh, 4 steps): 2.6 min on 16 vCPUs (AMD EPYC).", "r²SCAN single point with band energies, 4 runs (8 atoms): from 6 s (75 k-points, bands at 3 k-points) to 15 s (75 k-points, bands at 80 k-points) on 4 vCPUs (AMD EPYC), summing to 35 s.", "r²SCAN single point with band energies (128 atoms, 1 k-point, bands at 2 k-points): 36 s on 16 vCPUs (AMD EPYC).", "The learned potential PET-MAD, relaxations of the shaken end members, with the choice of their supercell (128 atoms): 69 s on 4 vCPUs (AMD EPYC).", "HSE06 single point with band energies, 4 runs (8 atoms, bands at 2 k-points): from 15 s (16 k-points) to 22 s (5×5×5 k-mesh) on 16 vCPUs (AMD EPYC), summing to 73 s.", "icet and the learned potential PET-MAD, search for a special quasirandom structure, and its relaxation to start DFT from (128 atoms): 44 s on 4 vCPUs (AMD EPYC).", "r²SCAN+SOC single point with band energies, 2 runs (8 atoms, 16 k-points, bands at 2 k-points): 17 to 19 s each on 4 vCPUs (AMD EPYC).", "HSE06 single point with unfolded bands (128 atoms, 1 k-point, bands at 2 k-points): 37 min on 32 vCPUs (AMD EPYC).", "Together these used 21 vCPU-hours.", "Of these, the runs added for a random alloy's supercell (methods run: r²SCAN, a learned potential, HSE06, r²SCAN+SOC) used 21 vCPU-hours.", "A calculation may also rest on runs that weren't added for it.", "Its runs, timed or not, include those on its pure end members."]}}